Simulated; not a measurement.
{"formula": "Mg4P6N12S", "space_group": "I-43m", "property": "piezoelectric response", "method": {"name": "r²SCAN, from the Berry phases and stresses of strained cells, the Born charges and the vibrations at Γ, at 0 K", "program": "dft", "known_error": "In our tests of r²SCAN on three crystals like wurtzite, d₃₃ was 2 to 20% from the measured one, and a soft crystal's coefficients, or those whose electrons' and atoms' parts largely cancel, can be much further off."}, "notes": ["The coefficients are the independent ones of one domain, in Voigt's notation, with x along a and y in the plane of a and b. e is for a held strain, and d for a free crystal.", "The remaining notes are on the crystal's structure and ground state.", "The gap in r²SCAN is typically 20 to 30% too narrow, by our tests."], "structure": {"cell": {"a": 8.285}, "sites": [["Mg", "8c", 0.1712, 0.1712, 0.1712], ["P", "12d", 0.25, 0.5, 0], ["N", "24g", 0.1427, 0.1427, 0.4173], ["S", "2a", 0, 0, 0]], "relaxed_in": "r²SCAN", "starting_structure": "a measured one from the Crystallography Open Database"}, "values": {"largest_longitudinal_e_C_per_m2": 0.33, "largest_longitudinal_d_pC_per_N": 1.8, "largest_shear_d_pC_per_N": 3.0, "size_of_hydrostatic_d_pC_per_N": 0.0, "largest_longitudinal_g_mV_m_per_N": 26.4, "largest_thickness_coupling_k2_percent": 0.6, "largest_shear_thickness_coupling_k2_percent": 1.3, "largest_clamped_film_e31f_C_per_m2": 0.29, "largest_harvesting_figure_GPa": 1.3, "e_C_per_m2": {"e14": 0.29}, "d_pC_per_N": {"d14": 3.0}, "elastic_constants_GPa": {"C11": 232, "C12": 114, "C44": 94.8}}, "ground_state": {"method": "r²SCAN", "program": "dft", "energy_above_hull_meV_per_atom": 0, "magnetic_order": "none"}, "notes_on_the_results": {"notes": ["The longitudinal e is largest in size along [111], at +0.33 C/m². Of that, −0.28 comes from the electrons with the atoms held, and +0.61 from the atoms' shifts, to which the vibration at 1036 cm⁻¹ (84% N and 16% P, by kinetic energy) gives +0.57.", "A plate's most nearly longitudinal thickness vibration has a coupling k² of up to 0.6%, with the plate's normal along [111]. Along it, the static permittivity with the cell held is 7.4, and the stiffness against stretching is 280 GPa. A shear thickness vibration's k² is up to 1.3%, with the normal along [110].", "In a film that its substrate holds in the plane, the transverse coefficient e₃₁,f, which is the charge on its faces for a stretch in the plane, is up to 0.29 C/m² in size, with the film's normal along [001]. The harvesting figure e₃₁,f²/ε is up to 1.3 GPa, with the normal along [001], where the film's relative permittivity is 7.4.", "In size, the largest longitudinal d is 1.8 pC/N, along [111]. The largest voltage coefficient g of a plate with electrodes on its faces, which is d over the free crystal's permittivity, both along its normal, is 26.4 mV m/N, along [111]. The largest shear coefficient of any cut is 3.0 pC/N in size, with the field along [001], and the shear in the plane normal to the field. The crystal isn't polar, so an equal pressure on all sides gives no polarisation."]}, "run_times": {"this_property": ["r²SCAN DFPT Γ-point phonons, permittivity and Born charges with their ground state (23 atoms, 32 k-points, 32-point k-mesh for the field's response in a reduced basis): 99 s on 16 vCPUs (AMD EPYC).", "r²SCAN single point with Berry-phase polarisation, 3 runs (23 atoms, 4×4×4 k-mesh): 24 to 49 s each on 4 vCPUs (AMD EPYC), summing to 98 s.", "Together these used 33 vCPU-minutes."]}}